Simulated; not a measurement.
{"formula": "Sr2FeGeN", "space_group": "P2_1/m", "property": "relaxed structure and formation energy", "method": {"name": "r²SCAN", "program": "dft", "known_error": "On magnetic metals in our tests, it missed measured formation enthalpies by 0.08 eV per atom and volumes by 2% on average. Its competing phases and elements may have used any of our builds. Put on one zero, their energies agreed within 0.13 meV per atom in nine of ten, but about one magnetic run in fifty ended in another state."}, "notes": ["A learned potential took the relaxation's first steps, and DFT finished it. No distortion of lower symmetry was looked for, except any that an order of spins or orbitals brings, so the crystal may be unstable against one.", "The hull is built from a list of measured and predicted phases of these elements, in the same method. Most of those were relaxed by a learned potential and then loosely by DFT, which in a few left the potential's cell as it was.", "In our tests the cohesive energies of 22 transition metals missed by 0.4 eV per atom on average, and a compound carries its elements' errors in proportion.", "The states at the Fermi level are averaged over about 0.1 eV.", "A label such as Sr1 counts that element's sites, in the structure's order.", "Our list of phases has no other structure of this formula, so none was compared.", "r²SCAN can give a metal moments that are too large, or that the real one lacks, and can choose the wrong order.", "r²SCAN puts the magnetic metals Cr, Fe and Co too low in energy beside many of their compounds, so this crystal's energy above the hull may be too high."], "values": {"formation_energy_eV_per_atom": -0.591, "energy_above_hull_meV_per_atom": 73, "cohesive_energy_eV_per_atom": 3.98, "band_gap_eV": 0.0, "states_at_fermi_level_per_eV_per_atom": 0.17, "unenhanced_sommerfeld_coefficient_mJ_per_K2_per_mol_of_atoms": 0.41, "density_g_per_cm3": 4.58, "volume_Å3_per_atom": 23.03, "magnetic_order": "antiferromagnetic", "kind_of_order_is_decided_in_this_method": true, "net_moment_μB_per_formula_unit": 0.0, "dimensions_of_bonding": 3, "is_polar": false, "nearest_neighbours_Å": {"Fe–N": 1.75, "Fe–Ge": 2.37, "Sr–N": 2.57}, "neighbours": {"Sr1": "2 N at 2.78 Å (94° apart), 3 Fe (2 at 3.24 and 1 at 3.31 Å) and 4 Ge (1 at 3.28, 2 at 3.44 and 1 at 3.47 Å)", "Sr2": "3 N (1 at 2.57 and 2 at 2.78 Å), 3 Fe (2 at 3.24 and 1 at 3.29 Å) and 3 Ge at 3.45 Å", "Fe": "1 N at 1.75 Å, 2 Ge at 2.37 Å and 6 Sr (4 at 3.24, 1 at 3.29 and 1 at 3.31 Å)", "Ge": "2 Fe at 2.37 Å (118° apart) and 7 Sr at 3.28 to 3.47 Å", "N": "1 Fe at 1.75 Å and 5 Sr (1 at 2.57 and 4 at 2.78 Å) [NFeSr₅ octahedron, uneven bonds, angles 86 to 96°]"}, "shortest_distances_of_other_pairs_Å": {"Sr–Sr": 3.71}, "lowest_mixture_of_other_formulas": [{"formula": "Sr3FeN3", "space_group": "P6_3/m", "share_of_atoms": 0.467, "formation_energy_eV_per_atom": -0.805, "structure_is_from": "the Materials Project"}, {"formula": "SrGe", "space_group": "Cmcm", "share_of_atoms": 0.4, "formation_energy_eV_per_atom": -0.721, "structure_is_from": "the Materials Project"}, {"formula": "Fe", "share_of_atoms": 0.133}], "energy_above_that_mixture_meV_per_atom": 73}, "structure": {"cell": {"a": 6.604, "b": 4.069, "c": 9.204, "beta": 111.35}, "sites": [["Sr", "2e", 0.1756, 0.25, 0.3792], ["Sr", "2e", 0.7534, 0.25, 0.9697], ["Fe", "2e", 0.2324, 0.25, 0.7521], ["Ge", "2e", 0.6204, 0.25, 0.2988], ["N", "2e", 0.0266, 0.25, 0.8299]], "relaxed_in": "r²SCAN", "before_relaxation": {"source": "a calculated one from the Alexandria database", "space_group": "P2_1/m", "cell": {"a": 6.515, "b": 4.089, "c": 9.185, "beta": 110.67}, "sites": [["Sr", "2e", 0.17, 0.25, 0.3828], ["Sr", "2e", 0.7485, 0.25, 0.972], ["Fe", "2e", 0.2375, 0.25, 0.7517], ["Ge", "2e", 0.6235, 0.25, 0.2953], ["N", "2e", 0.0306, 0.25, 0.8281]]}}, "notes_on_the_results": {"notes": ["Through its 2 N, Sr1 shares an edge with 1 Sr, and corners with 6 Sr (Sr–N–Sr 94 to 177°). Through its 3 N, Sr2 shares edges with 3 Sr, and corners with 6 Sr (Sr–N–Sr 94 to 177°). That count leaves out Fe and Ge.", "The formation energy is relative to fcc Sr (ferromagnetic in r²SCAN, unlike the real metal; the moments lower that metal by about 8 meV per Sr atom), ferromagnetic bcc Fe, diamond Ge and N₂ molecules.", "Its electrons could fill whole bands, but these overlap the next by at least 1.32 eV."]}, "run_times": {"relaxation_and_ground_state": ["The learned potential PET-OMat, first guess at the structure, which DFT may not use (10 atoms): 10 s on 4 vCPUs (Intel Xeon).", "r²SCAN single point, 2 runs (10 atoms): 18 s (200 k-points, light settings) and 22 s (50 k-points, spin-polarised) on 4 vCPUs (Intel Xeon).", "r²SCAN single point, 25 runs (spin-polarised): from 7 s (10 atoms, 168 k-points, light settings) to 93 s (20 atoms, 192 k-points) on 16 vCPUs, summing to 8.0 min.", "r²SCAN relaxation, 5 runs: from 14 s (10 atoms, 168 k-points, 6 steps) to 52 s (20 atoms, 48 k-points, spin-polarised, 5 steps) on 16 vCPUs, summing to 2.3 min.", "r²SCAN single point with band energies (10 atoms, 384 k-points, bands at 272 k-points, spin-polarised): 34 s on 16 vCPUs (AMD EPYC).", "Together these used 2.9 vCPU-hours."]}}